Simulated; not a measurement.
{"formula": "Li4CrRhO6", "space_group": "P1", "property": "effective masses", "method": {"name": "r²SCAN+U without spin–orbit coupling or phonons, as the bare bands' conductivity masses, averaged over each edge's carriers at 300 K", "program": "The DFT code and BoltzTraP2 26.3.1"}, "notes": ["A carrier's mass is the harmonic mean over directions.", "The distance to the next band is the least at one k-point, among the states within 0.1 eV of the edge.", "The moments are held in their order, which a real crystal may have lost at 300 K. Another order, even of nearly the same energy, can halve or double a heavy mass.", "These masses can depend strongly on the U, and with the same U two codes differed by a quarter in one of our tests. Real carriers in such a crystal may hop as small polarons, which are left out.", "The remaining notes are on the crystal's structure and ground state.", "r²SCAN+U can choose the wrong magnetic order, or give one to a crystal that really has none.", "With a U, an order of the d orbitals can distort a crystal far more than it really does."], "caution": "Some of these results are doubtful; see the notes after them.", "structure": {"cell": {"a": 5.006, "b": 5.019, "c": 5.036, "alpha": 70.51, "beta": 80.36, "gamma": 60.82}, "sites": [["Li", "1a", 0, 0, 0], ["Li", "1a", 0.0018, 0.4961, 0.5027], ["Li", "1a", 0.329, 0.3222, 0.0045], ["Li", "1a", 0.6789, 0.6643, 0.0011], ["Cr", "1a", 0.3313, 0.823, 0.503], ["Rh", "1a", 0.6724, 0.167, 0.5026], ["O", "1a", 0.0084, 0.2185, 0.2673], ["O", "1a", 0.0171, 0.7661, 0.7358], ["O", "1a", 0.3498, 0.0638, 0.7286], ["O", "1a", 0.3503, 0.5889, 0.2758], ["O", "1a", 0.6463, 0.4223, 0.7356], ["O", "1a", 0.6465, 0.919, 0.2763]], "relaxed_in": "r²SCAN+U (U = 1 eV on Cr)", "starting_structure": "a calculated one from the Open Quantum Materials Database"}, "values": {"electron_mass_mₑ": 9.5, "electron_masses_by_direction_mₑ": {"at 19° from [1−1−1]": 5.0, "at 7° from [101]": 13, "at 16° from [01−1]": 26}, "electron_density_of_states_mass_mₑ": 9.4, "effective_density_of_conduction_states_at_300_K_per_cm3": 7.2e+20, "distance_to_the_next_conduction_band_of_its_spin_eV": 0.05, "hole_mass_mₑ": 5.7, "hole_masses_by_direction_mₑ": {"at 3° from [1−10]": 2.5, "at 12° from c": 13, "at 17° from [11−1]": 21}, "hole_density_of_states_mass_mₑ": 6.0, "effective_density_of_valence_states_at_300_K_per_cm3": 3.7e+20, "distance_to_the_next_valence_band_of_its_spin_eV": 0.15}, "ground_state": {"method": "r²SCAN+U", "program": "dft", "energy_above_hull_meV_per_atom": 22, "magnetic_order": "antiferromagnetic"}, "notes_on_the_results": {"notes": ["The gap of these bands, 0.30 eV, is well under HSE06's, 1.78, but HSE06 can overstate the gaps of such compounds, so either may be the nearer.", "The real crystal may be a metal, without these band edges.", "The magnetic cell is twice as large as the crystal's primitive cell. That folds the bands, so the next band can be the same one, brought from another wavevector.", "The remaining notes are on the crystal's structure and ground state.", "The crystal's relaxation began in space group C2 with 12 atoms in the primitive cell, and didn't keep that symmetry.", "Against the structure on which the magnetic orders were first compared, the lowest one's relaxation strains the crystal by up to 1.1% and shifts atoms by up to 0.05 Å.", "The crystal has moments on Rh, which has no U, and in our tests on such compounds the gap in r²SCAN+U was typically a third of HSE06's.", "The ground state leaves out spin–orbit coupling, which is strong on Rh, and can change or remove the moments, and with them the order and any gap."], "on_the_method": {"known_error": "We have no test on magnets or on bands as narrow as its electrons' and holes', whose masses depend strongly on the functional and the U, and whose real carriers often hop as small polarons."}}, "run_times": {"this_property": ["r²SCAN+U single point with band energies, 4 runs (24 atoms, 240 k-points, spin-polarised): from 39 s (bands at 132 k-points) to 2.6 min (bands at 320 k-points) on 16 vCPUs, summing to 6.9 min.", "BoltzTraP2, band interpolation and Boltzmann transport (24 atoms, 12 bands, 400 irreducible k-points): 7 s on 4 vCPUs (Intel Xeon).", "Together these used 1.8 vCPU-hours."]}}